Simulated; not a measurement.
{"formula": "MgFeIrO6", "space_group": "P-31c", "property": "lattice thermal conductivity", "of": {"temperature_K": 300}, "method": {"name": "the phonons' Boltzmann equation with three-phonon, four-phonon and isotope scattering but none by electrons or spins, and wave-like tunnelling between branches, on forces from r²SCAN+U", "program": "The DFT code, phono3py 4.13 and FourPhonon 1.3, with our own scripts for the force constants", "known_error": "In our test on six metals, against the lattice's part in published calculations that have the electrons' scattering, three came within 15% and three were about 2 to 4 times too high, and four carbides and nitrides that we checked for their high values were 4 to 9 times too high."}, "notes": ["The crystal is taken as perfectly ordered, and any mixing of its elements on one kind of site, as in a solid solution, would usually lower the conductivity, and greatly if their masses differ widely.", "The conductivity is a mean over directions, for the perfect lattice as it is at 0 K, whether or not that survives to this temperature.", "The force constants were fitted to the forces in 78 randomly displaced supercells, without the long-range forces of Born charges, which need a gap.", "The forces are those of the ferrimagnetic state that was calculated, at 0 K. Heat that the spins carry is left out, and so is their scattering of phonons. That scattering would lower the lattice's part, above all where the spins are disordered.", "The strongest bonds set the cubic forces' share, which says little of a loosely held atom.", "The carriers' medians are weighted by the heat that each mode carries, and that of the free path needn't be the product of the other two. These medians follow whichever modes still carry the heat, so more scattering can raise them.", "Branches are counted from the lowest at each wavevector.", "The phonons' mesh has 405 wavevectors, and a listed mode's share of the heat is that of all its equivalent wavevectors together. The modes nearest Γ also stand for the longer waves that the mesh misses, so their shares, and those of the lowest frequencies, depend on the mesh.", "Tunnelling between branches is in the conductivity, and is left out of the shares of the heat and of the medians.", "The heat capacity and the diffusivity too are the vibrations' alone.", "The supercells' electrons are smeared by 0.2 eV, which weakens any anomaly that comes from the Fermi surface.", "Wavevectors q are in the reciprocal axes of the conventional cell.", "The values leave out spin–orbit coupling.", "The remaining notes are on the crystal's structure and ground state.", "The magnetic orders were compared without spin–orbit coupling, which is strong on Ir, and can change which is lowest.", "r²SCAN+U can choose the wrong magnetic order, or give one to a crystal that really has none."], "caution": "Some of these results are doubtful; see the notes after them.", "structure": {"cell": {"a": 4.996, "c": 8.608}, "sites": [["Mg", "2c", "1/3", "2/3", 0.25], ["Fe", "2b", 0, 0, 0], ["Ir", "2d", "2/3", "1/3", 0.25], ["O", "12i", 0.0205, 0.3509, 0.6265]], "relaxed_in": "r²SCAN+U (U = 2.5 eV on Fe)", "starting_structure": "a calculated one from the Alexandria database"}, "values": {"conductivity_W_per_m_K": 5.7, "conductivity_by_axis_W_per_m_K": {"a": 5.7, "b": 5.7, "c": 5.6}, "isotopically_pure_conductivity_W_per_m_K": 5.7, "conductivity_in_100_nm_grains_W_per_m_K": 3.8, "conductivity_by_axis_within_one_100_nm_grain_W_per_m_K": {"a": 3.9, "b": 3.9, "c": 3.6}, "frequency_below_which_heat_is_carried_in_100_nm_grains_cm-1": {"50%": 82, "90%": 255}, "percent_of_heat_by_the_lowest_three_branches_in_100_nm_grains": 65, "lattice_thermal_diffusivity_mm2_per_s": 1.9, "isochoric_heat_capacity_MJ_per_m3_K": 3.0, "heat_carriers": {"median_free_path_nm": 38, "median_speed_km_per_s": 3.1, "median_lifetime_ps": 10, "percent_of_heat_capacity_that_carries_half_the_heat": 0.63}, "frequency_below_which_heat_is_carried_cm-1": {"50%": 65, "90%": 181}, "percent_of_heat_by_frequency_cm-1": {"0 to 50": 25, "50 to 100": 50, "100 to 150": 13, "150 to 200": 4, "200 to 250": 2, "250 to 300": 3, "over 300": 5}, "percent_of_heat_by_branch": {"1": 24, "2": 22, "3": 30, "4": 3, "5": 5, "6": 3, "7 to 54": 13}, "modes_that_carry_the_most_heat": [{"branch": 3, "at": "q = (1/9, 0, 0)", "equivalent_wavevectors": 6, "frequency_cm-1": 56, "speed_km_per_s": 6.3, "lifetime_ps": 24, "percent_of_heat": 10.4}, {"branch": 1, "at": "q = (1/9, 0, 1/5)", "equivalent_wavevectors": 12, "frequency_cm-1": 38, "speed_km_per_s": 3.1, "lifetime_ps": 42, "percent_of_heat": 7.8}, {"branch": 3, "at": "q = (0, 0, 1/5)", "equivalent_wavevectors": 2, "frequency_cm-1": 45, "speed_km_per_s": 5.5, "lifetime_ps": 62, "percent_of_heat": 6.9}, {"branch": 3, "at": "q = (1/9, 0, 1/5)", "equivalent_wavevectors": 12, "frequency_cm-1": 73, "speed_km_per_s": 5.7, "lifetime_ps": 8.4, "percent_of_heat": 5.1}, {"branch": 2, "at": "q = (1/9, 0, 0)", "equivalent_wavevectors": 6, "frequency_cm-1": 34, "speed_km_per_s": 3.9, "lifetime_ps": 20, "percent_of_heat": 3.5}, {"branch": 2, "at": "q = (1/9, 0, 1/5)", "equivalent_wavevectors": 12, "frequency_cm-1": 42, "speed_km_per_s": 3.6, "lifetime_ps": 13, "percent_of_heat": 3.4}, {"branch": 2, "at": "q = (2/9, −1/9, 1/5)", "equivalent_wavevectors": 6, "frequency_cm-1": 63, "speed_km_per_s": 3.4, "lifetime_ps": 26, "percent_of_heat": 2.2}, {"branch": 1, "at": "q = (1/9, 1/9, 0)", "equivalent_wavevectors": 6, "frequency_cm-1": 53, "speed_km_per_s": 3.4, "lifetime_ps": 20, "percent_of_heat": 1.9}], "heat_capacity_weighted_anharmonic_linewidth_percent_of_frequency": 1.7, "cubic_forces_at_classical_thermal_displacements_percent_of_harmonic": 17, "four_phonon_percent_of_heat_carrying_phonons_scattering": 4, "tunnelling_percent_of_conductivity": 5}, "ground_state": {"method": "r²SCAN+U", "program": "dft", "energy_above_hull_meV_per_atom": 122, "magnetic_order": "ferrimagnetic"}, "notes_on_the_results": {"notes": ["In r²SCAN+U the crystal has no gap, or one of under 0.1 eV. Heat that electrons carry, which is most of a good metal's, is left out, and so is their scattering of phonons. In our test, InAs, InSb and black phosphorus, whose calculated gaps are under 0.1 eV, came within 13% of their measured conductivities. Cu, TiC and θ-TaN came within 15% of the lattice's part in published calculations that have that scattering, but W was 4 times as high. Al was about 2 to 3.5 times as high as published even without it. TiN, HfN, TaC and NbC, which were checked for their high values, were 4 to 9 times as high as published lattice parts.", "The conductivity would be 4% higher without four-phonon scattering, and 1% higher in the relaxation-time approximation.", "Our own correction for the longest sound waves, which phono3py's mesh samples poorly, gives 16% of the conductivity.", "The grains' walls are taken to scatter every phonon. The conductivity in grains includes 0.31 W/(m K) of tunnelling, which was calculated again with the walls' scattering added to the modes' widths. The values by axis within one grain include tunnelling.", "Tunnelling isn't calculated again for the mean values without four-phonon scattering and with one isotope of each element, but is held at 0.31 W/(m K).", "By the fitted force constants, the lowest optical mode at Γ is 108 cm⁻¹, moving the atoms mostly perpendicular to c, with 66% of its kinetic energy on Ir and 26% on O; and the lowest mode of the waves that double the cell, at A, is 69 cm⁻¹, moving the atoms mostly perpendicular to c, with 55% of its kinetic energy on Ir, 25% on O and 13% on Fe. A mode can be low because its atoms are heavy, so these shares needn't show which atom is held most loosely.", "A separate calculation of its harmonic spectrum, by frozen waves, found no imaginary mode at its own wavevectors.", "The remaining notes are on the crystal's structure and ground state.", "The crystal comes out as a metal with its U, which suits insulators: a U favours moments, and an order of charges or orbitals that would open a gap can be missed.", "Spin–orbit coupling takes the ground state's density of states at the Fermi level from 0.28 to 0.35 per eV per atom."]}, "run_times": {"this_property": ["Drawing of randomly displaced supercells: 3 s on 4 vCPUs (AMD EPYC).", "r²SCAN+U single point, 82 runs (spin-polarised): from 38 s (54 atoms, 3×3×3 k-mesh) to 4.6 min (90 atoms, 48 k-points) on 16 vCPUs (AMD EPYC), summing to 2.4 h.", "phono3py and FourPhonon, phonon Boltzmann transport with three-phonon scattering and randomly sampled four-phonon processes, after a fit of force constants to given forces (18 atoms, 405 three-phonon q-points): 4.2 min on 16 vCPUs (AMD EPYC).", "Together these used 40 vCPU-hours."]}}